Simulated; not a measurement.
{"formula": "Mg3Zr2Ti2", "space_group": "Cmmm", "property": "optical response and colour of a metal", "method": {"name": "r²SCAN", "program": "dft", "known_error": "In our tests on 21 metals, its reflectance near 633 nm missed the measured one by 4 percentage points in the median, but by 19 to 28 in copper, TiN and AuAl₂, and in an earlier test by 38 in VN."}, "notes": ["The spectrum is that of independent particles, without local fields or spin–orbit coupling. The free electrons' damping isn't calculated, but taken as 0.1 eV. The transitions between bands are smeared by 0.1 eV, and their lifetimes, which would smooth peaks and dips, are left out.", "A reflectance is a flat surface's at normal incidence, and the colour is that of its mirror reflection in daylight. They and ε are means over polarisations. The film is free-standing and has that mean ε, and the sunlight is AM1.5G. The sphere is far smaller than the wavelength, and a value for a range is a mean over photon energy.", "The lowest plasmon is taken as the first energy at which ε₁ rises through zero with an ε₂ under 2, or under 5 if that zero is sharp. The strongest peak of energy loss can lie far higher. Over 8 eV ε₁ often grazes zero, so the plasmon can be many eV wide, and another zero could have counted. Its energy hasn't been tested against measurement."], "structure": {"cell": {"a": 3.007, "b": 33.489, "c": 2.978}, "sites": [["Mg", "2a", 0, 0, 0], ["Mg", "4j", 0, 0.4277, 0.5], ["Zr", "4i", 0, 0.1487, 0], ["Ti", "4j", 0, 0.289, 0.5]], "relaxed_in": "r²SCAN", "starting_structure": "a calculated one from the Alexandria database"}, "values": {"unscreened_plasma_energy_of_free_electrons_eV": 3.24, "least_unscreened_plasma_energy_over_polarisations_eV": 2.24, "polarisation_of_plasmon_and_onset": "along c", "lowest_plasmon_eV": 12.1, "interband_onset_eV": null, "reflectance_percent": {"450 nm": 70, "550 nm": 70, "633 nm": 68, "650 nm": 68}, "permittivity_at_633_nm": {"ε1": -11, "ε2": 34}, "interband_ε2": {"0.5 eV": 58, "0.75 eV": 53, "1 eV": 49, "1.25 eV": 47, "1.5 eV": 43, "2 eV": 33, "3 eV": 12, "5 eV": 3.7}, "plasmonic_quality_−ε1/ε2_at_633_nm": 0.33, "colour_CIELAB": {"L*": 87, "a*": -1, "b*": 0, "C*": 1}, "sunlight_absorbed_by_an_opaque_piece_percent": 33, "daylight_through_a_10_nm_film_percent": 14, "width_of_hyperbolic_range_eV": 0.0, "absorption_of_a_small_sphere_in_water_um2_per_um3": {"400 to 700 nm": 11, "700 to 1350 nm": 3.1}, "mean_interband_ε2_from_800_to_2500_nm": 49}, "ground_state": {"method": "r²SCAN", "program": "dft", "energy_above_hull_meV_per_atom": 108, "magnetic_order": "none"}, "notes_on_the_results": {"notes": ["The free electrons' plasma energy is 3.24 eV (3.6 along a, 2.2 along b and 3.7 along c). The plasmon is given for light polarised along c, where the crystal conducts best. That polarisation's ε₁ first rises through zero at 0.95 eV, but with an ε₂ of 40 that is too damped to count as a plasmon. The lowest zero that is sharp, or has little loss, is the plasmon at 12.10 eV.", "For light polarised along c, the ε₂ of the transitions between bands is already over 1 at 0.3 eV, the lowest energy that is looked at, so no onset is given. A clear window, in which it stays under 1 just above the plasmon, is looked for only where the plasmon lies under 5 eV.", "At 633 nm, depending on the polarisation, it reflects 66% along a, 72% along b and 67% along c, a contrast of 6 points.", "The absorption of a small sphere of it in water has no strong, clear peak between 0.5 and 5 eV, but rises to 120 μm² per μm³ by 5 eV. The sphere's plasmon needs ε₁ near −3.5 and a small ε₂.", "From 0.3 eV, the lowest energy that is looked at, to 0.94 eV, ε₁ is negative for one polarisation and positive for another, and that is the widest of several such stretches. But to count as hyperbolic it has to be larger in size than ε₂ in both, and no such range is 0.05 eV wide. Within that stretch it comes nearest at 0.53 eV, where ε is 7.5 + 60i along a, 19 + 64i along b and −20 + 68i along c."]}, "run_times": {"this_property": ["r²SCAN single point with independent-particle optics (7 atoms, 396 k-points, 103 bands, k·p interpolation between the k-points): 2.1 min on 4 vCPUs (Intel Xeon)."]}}